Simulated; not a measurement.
{"formula": "BaZnMn2F8", "space_group": "P2/m", "property": "magnetic ground state among collinear orders", "method": {"name": "r²SCAN+U (U = 1.7 eV on Mn)", "program": "dft", "known_error": "On oxides and halides with a U in our tests, it told rightly whether a magnet has a net moment or is an antiferromagnet in 158 of 184, missed measured ordered moments by 0.3 μB on average, and gave an order to 10 of 11 that really have none. Its competing phases and elements may have used any of our builds. Put on one zero, their energies agreed within 0.13 meV per atom in nine of ten, but about one magnetic run in fifty ended in another state."}, "notes": ["The moments are spins alone, and a site's is that within a sphere whose radius is about 0.4 of its atom's shortest bond.", "In our tests on five chlorides and bromides, the gap in r²SCAN with a U was up to 1.5 eV too narrow. We have tested no fluoride, whose gap may be several eV too narrow."], "caution": "Some of these results are doubtful; see the notes after them.", "structure": {"cell": {"a": 4.843, "b": 7.019, "c": 5.118, "beta": 92.03}, "sites": [["Ba", "1a", 0, 0, 0], ["Zn", "1b", 0, 0.5, 0], ["Mn", "2l", 0.5, 0.2702, 0.5], ["F", "2m", 0.4235, 0, 0.722], ["F", "2n", 0.3256, 0.5, 0.7278], ["F", "4o", 0.1665, 0.2987, 0.238]], "relaxed_in": "r²SCAN+U (U = 1.7 eV on Mn)", "starting_structure": "a calculated one from the Alexandria database"}, "values": {"magnetic_order": "antiferromagnetic", "kind_of_order_is_decided_in_this_method": true, "net_moment_μB_per_formula_unit": 0.0, "site_moments_μB": {"Mn": [4.22, -4.22]}, "list_of_orders": [{"order": "spins opposed in all of the Mn–Mn pairs at 3.23 Å, all at 3.79 Å, none at 4.84 Å and all at 5.12 Å", "energy_meV_per_magnetic_atom": -4.9}, {"order": "the ground state's order (spins opposed in all of the Mn–Mn pairs at 3.23 Å, all at 3.79 Å, none at 4.84 Å and none at 5.12 Å)", "energy_meV_per_magnetic_atom": -4.8}, {"order": "spins opposed in all of the Mn–Mn pairs at 3.23 Å, all at 3.79 Å, all at 4.84 Å and none at 5.12 Å", "energy_meV_per_magnetic_atom": -4.6}, {"order": "spins opposed in all of the Mn–Mn pairs at 3.23 Å, all at 3.79 Å, all at 4.84 Å and all at 5.12 Å", "energy_meV_per_magnetic_atom": -4.4}, {"order": "parallel spins", "energy_meV_per_magnetic_atom": 0}]}, "ground_state": {"method": "r²SCAN+U", "program": "dft", "energy_above_hull_meV_per_atom": 101}, "notes_on_the_results": {"notes": ["By their coarse meshes of k-points, the list's energies can be several meV off.", "Spins are opposed in all of the Mn–Mn pairs at 3.23 Å and in all at 3.79 Å. The spins form alternating (010) layers, 3.2 to 3.8 Å apart.", "This is the lowest state found from 16 collinear starts. The list's distances and energies, per Mn, are from rougher runs with fewer k-points, on the structure relaxed from parallel spins. With the full k-points, and relaxed only where that promised a gain, this state lies 4.8 meV per Mn below parallel spins. Relaxing this order promised next to no gain, so its structure is the one to which the parallel start relaxed. The list leaves out further states, from −4.3 up."]}}